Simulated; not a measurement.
{"formula": "PtRuO4", "space_group": "Cmmm", "property": "magnetic ground state among collinear orders", "method": {"name": "r²SCAN", "program": "dft", "known_error": "On oxides and halides that come out as metals without a U in our tests, it told rightly whether a magnet has a net moment or is an antiferromagnet in 25 of 44, and gave moments to 32 of 38 that have no magnetic order. Its competing phases and elements may have used any of our builds. Put on one zero, their energies agreed within 0.13 meV per atom in nine of ten, but about one magnetic run in fifty ended in another state."}, "notes": ["The moments are spins alone, and a site's is that within a sphere whose radius is about 0.4 of its atom's shortest bond. That holds only a third to three quarters of a 4d or 5d ion's spin.", "A label such as O1 counts that element's sites, in the structure's order.", "The values with spin–orbit coupling rest on a further run, with no atom moved and the spins started along c. All the others leave it out.", "The ground state's two gaps alone don't show whether spin–orbit coupling has inverted the bands.", "Without a U, r²SCAN can turn an insulating oxide or halide with moments into a metal.", "The magnetic orders were compared without spin–orbit coupling, which is strong on Ru, and can change which is lowest.", "r²SCAN can give a metal moments that are too large, or that the real one lacks, and can choose the wrong order."], "caution": "Some of these results are doubtful; see the notes after them.", "values": {"magnetic_order": "antiferromagnetic", "kind_of_order_is_decided_in_this_method": true, "net_moment_μB_per_formula_unit": 0.0, "site_moments_μB": {"Ru": [0.93, -0.93], "O1": [0.07, -0.07]}, "with_spin_orbit": {"sizes_of_spin_moments_μB": {"Ru": 0.92}}, "without_it_on_the_same_k_points": {"sizes_of_spin_moments_μB": {"Ru": 0.93}}, "list_of_orders": [{"order": "the ground state's order (spins opposed in all of the Ru–Ru pairs at 3.14 Å and all at 4.52 Å)", "energy_meV_per_magnetic_atom": -80}, {"order": "spins opposed in all of the Ru–Ru pairs at 3.14 Å and none at 4.52 Å", "energy_meV_per_magnetic_atom": -70}, {"order": "spins opposed in half of the Ru–Ru pairs at 3.14 Å and none at 4.52 Å", "energy_meV_per_magnetic_atom": -28}, {"order": "spins opposed in half of the Ru–Ru pairs at 3.14 Å and all at 4.52 Å", "energy_meV_per_magnetic_atom": -18.6}, {"order": "parallel spins (0.6 μB on Ru)", "energy_meV_per_magnetic_atom": 0}]}, "structure": {"cell": {"a": 6.423, "b": 6.388, "c": 3.136}, "sites": [["Pt", "2a", 0, 0, 0], ["Ru", "2c", 0.5, 0, 0.5], ["O", "4h", 0.1944, 0, 0.5], ["O", "4i", 0, 0.3114, 0]], "relaxed_in": "r²SCAN", "starting_structure": "a calculated one from the Open Quantum Materials Database"}, "ground_state": {"method": "r²SCAN", "program": "dft", "energy_above_hull_meV_per_atom": 7}, "notes_on_the_results": {"notes": ["By their coarse meshes of k-points, the list's energies can be several meV off.", "The crystal lies 7 meV per atom above another structure of this formula, one from Alexandria in space group I4_1md.", "Spins are opposed in all of the Ru–Ru pairs at 3.14 Å and in all at 4.53 Å.", "This is the lowest state found from ten collinear starts. The list's distances and energies, per Ru, are from rougher runs with fewer k-points, on the structure relaxed from parallel spins. With the two compared states relaxed and with the full k-points, this state lies 84 meV per Ru below parallel spins. The list leaves out further states, from +2.8 up."]}}